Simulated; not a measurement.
{"formula": "Dy(IO3)3", "space_group": "P2_1/c", "property": "point defect", "of": {"defect": "Ca on Dy's site"}, "method": {"name": "r²SCAN supercell at one k-point, searched from several starting structures in PBEsol, corrected for its size, and set against HSE06's band edges", "program": "VASP 6.6.1, with our DFT code for the band edges and the permittivity, and pydefect 0.10.1 for the correction", "known_error": "Twenty-four acceptors' levels were 0.26 eV from measured ones on average, and mostly too deep, and localised holes were up to 0.8 eV too deep; formation energies were 0.5 eV off for Schottky and Frenkel pairs, nearly all in halides, and a like calculation of neutral oxygen vacancies was 0.8 eV off."}, "notes": ["Charges from +1 to −1 were calculated, in a supercell of 104 atoms whose images lie 11.1 Å apart. There, at one mean-value k-point, away from Γ, VASP relaxed eleven defect structures with PBEsol, and then, with r²SCAN, the best at each charge that the defect held. A relaxation stops, often at its first step in the second functional, once it is predicted to gain under 4 meV more in the first or 8 meV in the second, and that gain is counted. One that runs out of steps may have up to 50 meV left. The size correction (after Kumagai and Oba) uses a static permittivity of 8.3 to 9.8 by axis.", "This Ca has no valence electron left to give once the defect's charge is −1, so at +1 the further holes are on the host's atoms. Only the nearest neighbours are listed, so longer bonds may be left out. HSE06 often makes so wide a gap too narrow, by a few tenths of an eV or, in the widest, by over 2 eV, so levels may lie further from one edge or both than is given, and one just inside the true gap may be missed. The edges' error also passes into the formation energies of charged states, and of those with a shallow or localised carrier.", "The remaining notes are on the crystal's structure and ground state.", "Dy is calculated as trivalent, with its 4f electrons held in the core, so their moment and levels are left out. Its PAW file is pslibrary's, regenerated with an added f projector that was set by agreement with VASP.", "The gap in r²SCAN is usually too narrow, but the 4f levels that are left out, above all Pr's and Tb's, can really lie inside a wide gap, and make the real one narrower still.", "The ground state's values with spin–orbit coupling are our DFT code's without it, plus the changes that VASP finds in r²SCAN, since our DFT code can't add it with our PAW files that hold 4f electrons in the core."], "caution": "Some of these results are doubtful; see the notes after them.", "structure": {"cell": {"a": 7.072, "b": 8.544, "c": 13.354, "beta": 99.3}, "sites": [["Dy", "4e", 0.17, 0.2426, 0.1452], ["I", "4e", 0.1641, 0.704, 0.1107], ["I", "4e", 0.2683, 0.025, 0.8894], ["I", "4e", 0.3298, 0.5448, 0.8558], ["O", "4e", 0.0206, 0.5268, 0.3893], ["O", "4e", 0.0313, 0.167, 0.4915], ["O", "4e", 0.1503, 0.6971, 0.8233], ["O", "4e", 0.1489, 0.5236, 0.1807], ["O", "4e", 0.2217, 0.2119, 0.8234], ["O", "4e", 0.3221, 0.0847, 0.0201], ["O", "4e", 0.3369, 0.0307, 0.2296], ["O", "4e", 0.3664, 0.6633, 0.0474], ["O", "4e", 0.4675, 0.1716, 0.6399]], "relaxed_in": "r²SCAN", "starting_structure": "a calculated one from the Materials Project"}, "values": {"host_band_gap_eV": 4.9, "stable_charges": [1, 0, -1], "transition_levels": [{"charges": "+1/0", "above_valence_band_eV": null, "below_conduction_band_eV": null}, {"charges": "0/-1", "above_valence_band_eV": 1.25, "below_conduction_band_eV": 3.65, "kind": "hole localised at the defect"}], "formation_energy_with_fermi_level_at_valence_band_top_eV": {"+1": 1.22, "0": 1.59, "-1": 2.85}, "formation_energy_with_fermi_level_in_mid_gap_eV": 0.4, "growth_for_these_energies": {"chemical_potentials_from_elements_at_0_K_eV": {"Ca": -7.56, "Dy": -10.07}, "in_equilibrium_with": ["I₂ gas at 1000 K and 1 bar", "solid DyO(IO₃) (structure by analogy)", "solid Ca(IO₃)₂ from the Materials Project"]}, "unpaired_electrons_outside_4f_shells": {"+1": 0, "0": 1, "-1": 0}, "capture_of_a_carrier": {"charge_before": 0, "captures": "electron", "zero_phonon_line_eV": 3.65, "relaxation_energy_eV": 1.56, "mean_phonon_energy_meV": 46, "huang_rhys_factor": 34.0, "classical_barrier_to_nonradiative_capture_eV": 0.7, "emission_peak_if_radiative_eV": 2.09, "emission_width_at_300_K_eV": 0.75}}, "ground_state": {"method": "r²SCAN", "program": "our DFT code", "energy_above_hull_meV_per_atom": 0, "magnetic_order_without_4f_moments": "none"}, "notes_on_the_results": {"notes": ["Aligned by the mean electrostatic potential, HSE06's valence-band top lies 0.59 eV below r²SCAN's, and its conduction-band bottom 0.37 eV above r²SCAN's, whose gap is 3.94 eV with the supercell's settings. These values leave out spin–orbit coupling, which narrows the ground state's gap by 0.05 eV. The 4f electrons of Dy are held in the core, so any band edge, level or trapping that they would bring is left out. Unless it is said below, a deep level stays put while those edges move, so its depth changes by that edge's shift.", "The level (+1/0) isn't settled, since if the localised hole comes out too deep, it comes out too near the valence band. The crossing (+1/−1) doesn't depend on that, and lies 0.82 eV above the valence-band top. At the level (0/−1) the hole is localised on a pair of O that were 2.70 Å apart. Its energy is taken from the orbital that it empties, in the distorted cell with that orbital filled, since r²SCAN would spread it out, and moves with the valence-band top from r²SCAN to HSE06.", "At a charge of −1, it has 8 O at 2.27 to 2.62 Å, where Dy had 8 O at 2.24 to 2.52 Å. At a charge of +1, it has 8 O at 2.26 to 2.67 Å, where Dy had 8 O at 2.24 to 2.52 Å, and 3 O atoms have moved 1.0 to 1.3 Å off their sites, and two O have formed a bond of 1.41 Å. At a charge of 0 the defect has the localised hole. It is shared by two O, which close from 2.70 to 2.32 Å and hold 51% and 39% of its orbital.", "By these energies the crystal can't form from I₂ and O₂ at 1000 K and 1 bar (−1.06 eV for I and −1.10 eV for O), so the growth that needs the least of those gases is taken, whether or not it is the best. The competing phases have Dy only as trivalent, so a real phase with another valence could raise the defect's least cost.", "At a charge of 0 the defect can capture an electron from the conduction-band bottom, which frees 3.65 eV. The atoms then move, by 6.0 amu^½ Å in mass-weighted distance, and give 1.56 eV to phonons, so the emission peaks at 2.09 eV. Of that relaxation, 0.27 eV is the correction for the cell's size, mostly for the ions' polarisation beyond it. The motion and its forces are only those within the cell. By the forces that set off that motion, the phonons' mean energy is 46 meV, and so the Huang–Rhys factor is 34. That makes the band 0.63 eV wide at half its height in the cold, and 0.75 eV at 300 K. The two states' parabolas cross 0.70 eV up, which is the classical barrier to capture without light. Any error in HSE06's gap passes into these energies. Stiff modes rule the phonons' mean energy, so the Huang–Rhys factor is a lower bound. The electron is taken from its band's edge, though by this method it first traps itself in this crystal, by 1.29 eV, which would lower the zero-phonon line by as much. In our tests in GaN, this method's emission peaks were 0.15 to 0.9 eV too low.", "By this method a hole also traps itself in the perfect crystal, by 0.80 eV, so no more than the rest of its depth binds it to the defect.", "These numbers aren't settled, and are only for information. Counted from the valence-band top, the runs put the level (+1/0) at 0.38 eV.", "With the Fermi level less than 2.05 eV below the conduction-band bottom its energy is below zero, so it would form until it had pushed the Fermi level back.", "Another form of this crystal is 5 meV per atom lower, so this one may be unstable to a distortion that this supercell can't hold."]}, "run_times": {"this_property": ["Our DFT code, r²SCAN single point (52 atoms, 18 k-points): 11 s on 16 vCPUs (AMD EPYC).", "Our DFT code, HSE06 single point with band energies (52 atoms, 12 k-points, bands at 3 k-points): 6.0 min on 32 vCPUs (AMD EPYC).", "Our DFT code, r²SCAN single point with band energies (52 atoms, 24 k-points, bands at 4 k-points): 29 s on 16 vCPUs (AMD EPYC).", "Our DFT code, r²SCAN DFPT Γ-point phonons, permittivity and Born charges with their ground state (52 atoms, 18 k-points, 32-point k-mesh for the field's response in a reduced basis): 1.8 h on 16 vCPUs (AMD EPYC).", "pydefect, finite-size charge corrections, 19 runs: 2 to 7 s each on 4 vCPUs, summing to 54 s.", "Its runs, timed or not, include those on the perfect crystal, and any on an element, but not those behind its hull of competing phases."]}}